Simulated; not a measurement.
{"formula": "La5FeRe3O16", "space_group": "P-1", "property": "relaxed structure and formation energy", "method": {"name": "r²SCAN+U (U = 2.5 eV on Fe)", "program": "dft", "known_error": "On oxides and halides with a U in our tests, it missed measured formation enthalpies by 0.03 eV per atom and volumes by 1% on average. Its competing phases and elements may have used any of our builds. Put on one zero, their energies agreed within 0.13 meV per atom in nine of ten, but about one magnetic run in fifty ended in another state."}, "notes": ["The values with spin–orbit coupling rest on a further run, with no atom moved and the spins started along c. All the others leave it out.", "The hull is built from a list of measured and predicted phases of these elements, in the same method. Most of those were relaxed by a learned potential and then loosely by DFT, which in a few left the potential's cell as it was.", "The energies of the metals with a U, and of O₂, F₂ and Cl₂, each have a shift that is fitted to measured formation enthalpies.", "A label such as La1 counts that element's sites, in the structure's order.", "Our list of phases has no other structure of this formula, so none was compared.", "The magnetic orders were compared without spin–orbit coupling, which is strong on Re, and can change which is lowest.", "r²SCAN+U can choose the wrong magnetic order, or give one to a crystal that really has none."], "caution": "Some of these results are doubtful; see the notes after them.", "values": {"formation_energy_eV_per_atom": -2.891, "energy_above_hull_meV_per_atom": 16, "band_gap_eV": 0.47, "gap_is_direct": false, "least_direct_gap_eV": 0.51, "density_g_per_cm3": 7.99, "volume_Å3_per_atom": 13.0, "magnetic_order": "ferrimagnetic", "kind_of_order_is_decided_in_this_method": false, "net_moment_μB_per_formula_unit": 2.0, "formation_energy_with_spin_orbit_eV_per_atom": -2.885, "band_gap_with_spin_orbit_eV": 0.49, "dimensions_of_bonding": 3, "is_polar": false, "nearest_neighbours_Å": {"Re–O": 1.9, "Fe–O": 2.05, "La–O": 2.4}, "neighbours": {"La1": "8 O at 2.41 to 2.59 Å [LaO₈ cube; 2 more O at 3.35 Å]", "La2": "11 O at 2.42 to 3.24 Å [1 more O at 3.37 Å]", "La3": "12 O at 2.40 to 3.27 Å", "Fe": "6 O (2 at 2.05, 2 at 2.15 and 2 at 2.18 Å) [FeO₆ octahedron, angles 85 to 95°]", "Re1": "6 O (2 at 1.93, 2 at 1.95 and 2 at 2.03 Å) [ReO₆ octahedron]", "Re2": "6 O at 1.90 to 2.07 Å and 1 Re at 2.38 Å [ReO₆ octahedron, angles 80 to 107°]", "O1": "1 Re at 1.93 Å and 2 La at 2.43 and 2.50 Å", "O2": "1 Re at 2.03 Å, 1 Fe at 2.05 Å (Re–O–Fe 156°) and 3 La (1 at 2.55, 1 at 2.56 and 1 at 3.16 Å)", "O3, O4 and O6": "1 Re at 1.90 to 1.95 Å and 3 La at 2.41 to 2.68 Å", "O5": "1 Re at 1.95 Å, 1 Fe at 2.18 Å (Re–O–Fe 149°) and 3 La (1 at 2.44, 1 at 2.87 and 1 at 2.96 Å)", "O7": "2 Re at 1.96 and 2.04 Å (73° apart) and 3 La (1 at 2.59, 1 at 3.03 and 1 at 3.11 Å)", "O8": "1 Re at 2.07 Å, 1 Fe at 2.15 Å and 2 La at 2.40 and 2.44 Å"}, "shortest_distances_of_other_pairs_Å": {"La–Re": 3.42, "La–Fe": 3.46, "La–La": 3.84, "Fe–Re": 3.98}, "lowest_mixture_of_other_formulas": [{"formula": "La3Re2O9", "space_group": "P-1", "share_of_atoms": 0.7, "formation_energy_eV_per_atom": -2.991, "structure_is_from": "the Materials Project"}, {"formula": "La3Re2O10", "space_group": "C2/m", "share_of_atoms": 0.15, "formation_energy_eV_per_atom": -2.954, "structure_is_from": "the Materials Project"}, {"formula": "LaFeO3", "space_group": "Pnma", "share_of_atoms": 0.1, "formation_energy_eV_per_atom": -2.848, "structure_is_from": "the Materials Project"}, {"formula": "Fe2O3", "space_group": "R-3c", "share_of_atoms": 0.05, "formation_energy_eV_per_atom": -1.703, "structure_is_from": "the Materials Project"}], "energy_above_that_mixture_meV_per_atom": 16}, "measured": ["Measured at an unlisted temperature: a = 5.640 Å, b = 5.640 Å, c = 10.189 Å, α = 93.39°, β = 93.77° and γ = 90.29° (Chi et al., Journal of Solid State Chemistry 170, 165, 2003; COD 1531151). The relaxed volume is 0.7% larger. In the measured cell, the relaxed fractional coordinates put every atom within 0.09 Å of its measured place.", "Measured: volume 12.91 Å³/atom (diffraction)."], "structure": {"cell": {"a": 5.638, "b": 5.635, "c": 10.271, "alpha": 93.43, "beta": 93.66, "gamma": 90.18}, "sites": [["La", "1a", 0, 0, 0], ["La", "2i", 0.0247, 0.5136, 0.698], ["La", "2i", 0.4959, 0.9677, 0.2946], ["Fe", "1h", 0.5, 0.5, 0.5], ["Re", "1b", 0, 0, 0.5], ["Re", "2i", 0.4446, 0.4449, 0.1037], ["O", "2i", 0.0738, 0.0725, 0.684], ["O", "2i", 0.1948, 0.6976, 0.5029], ["O", "2i", 0.2227, 0.2264, 0.1738], ["O", "2i", 0.2342, 0.7035, 0.1339], ["O", "2i", 0.283, 0.1798, 0.4646], ["O", "2i", 0.302, 0.7714, 0.8664], ["O", "2i", 0.306, 0.3099, 0.9359], ["O", "2i", 0.4539, 0.4546, 0.7032]], "relaxed_in": "r²SCAN+U (U = 2.5 eV on Fe)", "before_relaxation": {"source": "a measured one from the Crystallography Open Database", "space_group": "P-1", "cell": {"a": 5.64, "b": 5.64, "c": 10.189, "alpha": 93.39, "beta": 93.77, "gamma": 90.29}, "sites": [["La", "1a", 0, 0, 0], ["La", "2i", 0.023, 0.513, 0.6993], ["La", "2i", 0.495, 0.967, 0.298], ["Fe", "1h", 0.5, 0.5, 0.5], ["Re", "1b", 0, 0, 0.5], ["Re", "2i", 0.4443, 0.4423, 0.107], ["O", "2i", 0.07, 0.072, 0.682], ["O", "2i", 0.194, 0.708, 0.501], ["O", "2i", 0.225, 0.221, 0.1761], ["O", "2i", 0.226, 0.702, 0.135], ["O", "2i", 0.281, 0.195, 0.466], ["O", "2i", 0.305, 0.769, 0.868], ["O", "2i", 0.306, 0.314, 0.9321], ["O", "2i", 0.461, 0.457, 0.7]]}}, "notes_on_the_results": {"notes": ["DFT reaches this structure both by itself and after a learned potential has taken the relaxation's first steps. No distortion of lower symmetry was looked for, except any that an order of spins or orbitals brings, so the crystal may be unstable against one.", "Through its 8 O, La1 shares edges with 8 La and 2 Re, and corners with 6 Re. Through its 11 O, La2 shares faces with 4 La, 1 Fe and 3 Re, edges with 3 La, 1 Fe and 1 Re, and corners with 7 La and 1 Re. Through its 12 O, La3 shares faces with 5 La, 2 Fe and 4 Re, edges with 2 La, and corners with 7 La and 1 Re. Through its 6 O, Fe shares faces with 6 La, edges with 2 La, and corners with 6 Re. Through its 6 O, Re1 shares faces with 6 La, edges with 2 La, and corners with 4 Fe. Through its 6 O, Re2 shares faces with 4 La, edges with 1 La and 1 Re, and corners with 5 La and 1 Fe.", "The formation energy is relative to double hcp La, Fe's fitted energy, hcp Re and O₂'s fitted energy.", "The relaxed crystal is itself among the listed phases, and the Materials Project or the COD lists a sample in its space group.", "The magnetic order is undecided, since the lowest states are too close to rank with confidence.", "Occupations of the d shells' natural orbitals, out of 1 for each spin, with U = 2.5 eV on Fe: Fe, majority 1.00, 0.99 × 4 and minority 0.94, 0.14, 0.09, 0.06, 0.05.", "The electrons with a U may settle in several states, and this is the lowest that a search found in this cell.", "The band gap is indirect, from the zone-boundary point k = (0.5, 0.5, −0.5) to a point near k = (0.36, 0.24, −0.51). Both edges of the gap belong to the minority spin. The least direct gap within one spin lies at a point near k = (0.4, 0.39, −0.5). Here k is in the reciprocal axes of the conventional cell.", "The crystal has moments on Re, which has no U, and in our tests on such compounds the gap in r²SCAN+U was typically a third of HSE06's."]}, "run_times": {"relaxation_and_ground_state": ["The learned potential PET-OMat, first guess at the structure, which DFT may not use (25 atoms): 12 s on 4 vCPUs (AMD EPYC).", "r²SCAN+U single point, 23 runs: from 16 s (25 atoms, 60 k-points, light settings) to 2.0 min (50 atoms, 32 k-points, spin-polarised, light settings) on 16 vCPUs (AMD EPYC), summing to 22 min.", "r²SCAN+U single point (25 atoms, 16 k-points, spin-polarised, light settings): 21 s on 4 vCPUs (AMD EPYC).", "r²SCAN+U search for the lowest filling of the orbitals, 3 runs (25 atoms, 8 k-points, spin-polarised, light settings): 3.2 to 4.5 min each on 4 vCPUs (AMD EPYC), summing to 11 min.", "r²SCAN+U relaxation, 4 runs (spin-polarised): from 38 s (25 atoms, 32 k-points, 7 steps) to 3.1 min (25 atoms, 120 k-points, 11 steps) on 16 vCPUs (AMD EPYC), summing to 7.5 min.", "r²SCAN+U single point (25 atoms, 128 k-points, spin-polarised): 27 min on 16 vCPUs (AMD EPYC).", "r²SCAN+U single point (50 atoms, 64 k-points, spin-polarised): 7.8 min on 32 vCPUs (AMD EPYC).", "r²SCAN+U single point (25 atoms, 16 k-points, spin-polarised, light settings): 3.4 min on 4 vCPUs (AMD EPYC).", "r²SCAN+U single point, with its SCF unconverged (50 atoms, 64 k-points, spin-polarised): 7.8 min on 16 vCPUs (AMD EPYC).", "r²SCAN+U single point with band energies, 4 runs (25 atoms, spin-polarised): from 26 s (40 k-points, bands at 21 k-points) to 2.2 min (128 k-points, bands at 226 k-points) on 16 vCPUs (AMD EPYC), summing to 4.3 min.", "r²SCAN+U+SOC single point with band energies (25 atoms, 40 k-points, bands at 21 k-points): 5.5 min on 16 vCPUs (AMD EPYC).", "Together these used 25 vCPU-hours."]}}